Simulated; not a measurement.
{"formula": "Zr2Cu", "space_group": "I4/mmm", "property": "orbital make-up of the electronic states", "method": {"name": "r²SCAN, with Löwdin's projections of the states", "program": "our DFT code", "known_error": "In our tests on 61 crystals, our DFT code and VASP agreed within 0.05 eV on a centre and 1 point on a share nine times in ten, but another choice of orbitals often changes a share by 10 to 60% of itself, and typically moves a centre by 0.1 eV, or by 0.3 for an early metal's d and 0.7 for a metal's p."}, "notes": ["Our DFT code projects the states on free atoms' orbitals, made orthogonal by Löwdin's method, and our own script averages over energy, so counts and shares are approximate.", "A shell's centre is the mean energy of the middle 80% of its filled states, over all its element's atoms, and its marks are the means around their 10% and 90% points. Its count includes its share of the bonds, so a formally empty shell has one too.", "Energies are from the Fermi level, and states are counted down to −12 eV, or −17 for Zr 4d. A shell may have gaps between its marks, so its centre is a mean and needn't be a level. Weight in a distant band can pull a mark far out, and the centre too.", "Densities of states are of both spins, and are converged to about 5%, except beside narrow peaks and in dips. Those at the Fermi level are averaged over about 0.1 eV, so beside a steep edge they take in its tail.", "The rest of the states lies in shells that aren't named, such as most elements' outer s, or in no orbital, as between the atoms. Most metals' empty p shells aren't projected on, so their neighbours' counts and shares take in part of that weight."], "caution": "The crystal's structure or ground state is in some doubt; see the notes after the results.", "values": {"filled_shells": {"Zr 4d": {"electrons_per_atom": 3.2, "centre_eV": -1.71, "lower_mark_eV": -3.9, "upper_mark_eV": -0.5}, "Cu 3d": {"electrons_per_atom": 9.7, "centre_eV": -3.49, "lower_mark_eV": -3.9, "upper_mark_eV": -2.5}}, "states_at_the_fermi_level_per_eV_per_atom": 0.53, "mean_states_per_eV_per_atom_in_ranges_from_the_fermi_level": {"−1.5 to 0 eV": 1.0, "−0.3 to 0 eV": 0.41, "0 to 0.3 eV": 0.74, "0 to 1.5 eV": 0.97}, "shares_at_the_fermi_level_percent": {"Zr 4d": 68, "Cu 3d": 5, "the rest": 26}, "states_at_the_fermi_level_per_eV_per_atom_of_its_element": {"Zr 4d": 0.55, "Cu 3d": 0.085}}, "structure": {"cell": {"a": 3.218, "c": 11.192}, "sites": [["Zr", "4e", 0, 0, 0.3463], ["Cu", "2a", 0, 0, 0]], "relaxed_in": "r²SCAN", "starting_structure": "a measured one from the Crystallography Open Database"}, "ground_state": {"method": "r²SCAN", "program": "our DFT code", "energy_above_hull_meV_per_atom": 0, "magnetic_order": "none"}, "notes_on_the_results": {"notes": ["Within 1.5 eV of the Fermi level the density of states, per eV and atom and averaged over about 0.1 eV, is highest (1.67) at −0.80 eV. It stays above half of that from −1.53 to −0.53 eV. Within 1.5 eV of the Fermi level it is lowest (0.41) at −0.20 eV.", "The remaining notes are on the crystal's structure and ground state.", "Learned potentials relaxed some other structures of this formula and put them higher, and DFT didn't calculate them, so one may still be lower."]}, "run_times": {"this_property": ["Our DFT code, r²SCAN single point with density of states (3 atoms, 11×11×11 k-mesh, 21×21×21 k-mesh for the density of states): 29 s on 4 vCPUs (Intel Xeon)."]}}